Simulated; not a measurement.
{"formula": "Au", "space_group": "R-3m", "property": "optical response and colour of a metal", "method": {"name": "r²SCAN", "program": "dft", "known_error": "In our tests on 21 metals, its reflectance near 633 nm missed the measured one by 4 percentage points in the median, but by 19 to 28 in copper, TiN and AuAl₂, and in an earlier test by 38 in VN."}, "notes": ["The spectrum is that of independent particles, without local fields or spin–orbit coupling. The free electrons' damping isn't calculated, but taken as 0.1 eV. The transitions between bands are smeared by 0.1 eV, and their lifetimes, which would smooth peaks and dips, are left out.", "A reflectance is a flat surface's at normal incidence, and the colour is that of its mirror reflection in daylight. They and ε are means over polarisations. The film is free-standing and has that mean ε, and the sunlight is AM1.5G. The sphere is far smaller than the wavelength, and a value for a range is a mean over photon energy.", "r²SCAN puts the filled d bands of Au too high, so any transitions from them begin too low, in a true metal by some tenths of an eV.", "The lowest plasmon is taken as the first energy at which ε₁ rises through zero with an ε₂ under 2, or under 5 if that zero is sharp. The strongest peak of energy loss can lie far higher. Over 8 eV ε₁ often grazes zero, so the plasmon can be many eV wide, and another zero could have counted. Its energy hasn't been tested against measurement."], "structure": {"cell": {"a": 2.898, "c": 7.237}, "sites": [["Au", "3a", 0, 0, 0]], "relaxed_in": "r²SCAN", "starting_structure": "a calculated one from the Open Quantum Materials Database"}, "values": {"unscreened_plasma_energy_of_free_electrons_eV": 9.14, "lowest_plasmon_eV": 22.54, "interband_onset_eV": 2.05, "reflectance_percent": {"450 nm": 42, "550 nm": 47, "633 nm": 92, "650 nm": 94}, "permittivity_at_633_nm": {"ε1": -9.7, "ε2": 1.4}, "interband_ε2": {"0.5 eV": 0.0, "0.75 eV": 0.0, "1 eV": 0.0, "1.25 eV": 0.0, "1.5 eV": 0.0, "2 eV": 0.5, "3 eV": 7.8, "5 eV": 4.4}, "plasmonic_quality_−ε1/ε2_at_633_nm": 7.2, "colour_CIELAB": {"L*": 80, "a*": 22, "b*": 15, "C*": 27}, "sunlight_absorbed_by_an_opaque_piece_percent": 20, "daylight_through_a_10_nm_film_percent": 59, "absorption_of_a_small_sphere_in_water_um2_per_um3": {"400 to 700 nm": 33, "700 to 1350 nm": 0.59}, "mean_interband_ε2_from_800_to_2500_nm": 0.0}, "measured": ["The measured plasma energy is 9.03 eV, by Drude fit to optical constants (assessed by Ordal et al., Applied Optics, 1985).", "Measured on Au (Fm-3m): plasma energy 9.06 eV (Drude fit to measured dielectric function).", "Measured on Au (Fm-3m): plasma energy 9 eV (Drude, interband term separate).", "Measured on Au (Fm-3m): plasma energy 9 eV (approximate, Drude plasma energy)."], "ground_state": {"method": "r²SCAN", "program": "dft", "energy_above_hull_meV_per_atom": 0, "magnetic_order": "none"}, "notes_on_the_results": {"notes": ["The free electrons' plasma energy is 9.14 eV (9.2 across c and 9.1 along c). The mean ε₁ first rises through zero at 5.01 eV, but with an ε₂ of 4.4 that is too damped to count as a plasmon. With such a loss a zero counts only if its width is under a fifth of its energy, and this one's width is more than that energy. The lowest zero that is sharp, or has little loss, is the plasmon at 22.54 eV.", "Up to 8 eV, the mean ε₂ of the transitions between bands has a local peak of 8.4 at 3.2 eV. It first reaches 1 at 2.05 eV. A clear window, in which it stays under 1 just above the plasmon, is looked for only where the plasmon lies under 5 eV.", "Between 0.5 and 5 eV, a small sphere of it in water absorbs with its most prominent peak at 2.13 eV, where its cross-section for each volume is 65 μm² per μm³ and ε is −4.3 + 2.9i for the polarisation that absorbs most. The sphere's plasmon needs ε₁ near −3.5 and a small ε₂.", "The remaining notes are on the crystal's structure and ground state.", "The crystal's structure is within 0.1 Å of space group Fm-3m."]}, "run_times": {"this_property": ["r²SCAN single point with independent-particle optics (1 atom, 15×15×15 k-mesh, 17 bands, k·p interpolation between the k-points): 10 s on 4 vCPUs (AMD EPYC)."]}}